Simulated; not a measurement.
{"formula": "Ca5Sn2As6", "space_group": "Pbam", "property": "point defect", "of": {"defect": "Ca vacancy", "site": ["Ca", "4g", 0.128, 0.5656, 0]}, "method": {"name": "r²SCAN+rVV10 supercell at one k-point, searched from several starting structures in PBEsol, corrected for its size, and set against HSE06's band edges", "program": "VASP 6.6.1, with our DFT code for the band edges and the permittivity, and pydefect 0.10.1 for the correction"}, "notes": ["Charges from +2 to −2 were calculated, in a supercell of 78 atoms whose images lie 11.8 Å apart. There, at one mean-value k-point, away from Γ, VASP relaxed 35 defect structures with PBEsol, and then, with r²SCAN+rVV10, the best at each charge that the defect held. A relaxation stops, often at its first step in the second functional, once it is predicted to gain under 4 meV more in the first or 8 meV in the second, and that gain is counted. One that runs out of steps may have up to 50 meV left. The size correction (after Kumagai and Oba) uses a static permittivity of 18 to 21 by axis. Of three sites it is on the one that is lowest at a charge of −2, by 0.05 and 0.09 eV in PBEsol. Its other charges were started only there, and on another site its levels may differ.", "At a charge of 0 or above, the vacancy's holes can bond the anions around it in many ways. So further starting structures brought those anions together, or moved one towards the empty site. The most promising new structures, if any, were also relaxed in r²SCAN+rVV10, and count where it finds them clearly lower. A still lower one isn't ruled out.", "Only the nearest neighbours are listed, so longer bonds may be left out."], "caution": "Some of these results are doubtful; see the notes after them.", "values": {"host_band_gap_eV": 0.8, "stable_charges": [0, -1, -2], "transition_levels": [{"charges": "0/-1", "above_valence_band_eV": 0.01, "below_conduction_band_eV": 0.79, "kind": "shallow acceptor"}, {"charges": "-1/-2", "above_valence_band_eV": 0.05, "below_conduction_band_eV": 0.75, "kind": "shallow acceptor"}], "formation_energy_with_fermi_level_at_valence_band_top_eV": {"+2": 1.94, "0": 1.71, "-1": 1.73, "-2": 1.78}, "formation_energy_with_fermi_level_in_mid_gap_eV": 0.98, "growth_for_these_energies": {"favours_the_defect": "most", "chemical_potentials_from_elements_at_0_K_eV": {"Ca": -2.58}, "in_equilibrium_with": ["solid CaSn₂As₂ (structure by analogy)", "solid CaAs₃ from the Materials Project"]}, "opposite_growth": {"chemical_potentials_from_elements_at_0_K_eV": {"Ca": -1.93}, "in_equilibrium_with": ["solid Ca₅As₄ (structure by analogy)", "solid CaSnAs from Alexandria"], "adds_to_formation_energy_eV": 0.65}}, "structure": {"cell": {"a": 11.806, "b": 13.577, "c": 4.124}, "sites": [["Ca", "2a", 0, 0, 0], ["Ca", "4g", 0.1234, 0.2396, 0], ["Ca", "4g", 0.128, 0.5656, 0], ["Sn", "4h", 0.2141, 0.8927, 0.5], ["As", "4g", 0.1259, 0.7982, 0], ["As", "4h", 0.0674, 0.3877, 0.5], ["As", "4h", 0.1693, 0.0808, 0.5]], "relaxed_in": "r²SCAN+rVV10", "starting_structure": "a calculated one from the Materials Project"}, "ground_state": {"method": "r²SCAN+rVV10", "program": "our DFT code", "energy_above_hull_meV_per_atom": 0, "magnetic_order": "none"}, "notes_on_the_results": {"notes": ["Aligned by the mean electrostatic potential, HSE06's valence-band top lies 0.14 eV below r²SCAN+rVV10's, and its conduction-band bottom 0.13 eV above r²SCAN+rVV10's, whose gap is 0.53 eV with the supercell's settings. These values leave out spin–orbit coupling, which hardly changes the ground state's gap. Unless it is said below, a deep level stays put while those edges move, so its depth changes by that edge's shift.", "The level (0/−1) is shallow: no deeper state of its hole was found by a search that began in PBEsol, and a hydrogen-like model with a calculated band mass of 0.36 free-electron masses binds it by roughly 0.013 eV. The level (−1/−2) is shallow: no deeper state of its hole was found by a search that began in PBEsol, and a hydrogen-like model with a calculated band mass of 0.36 free-electron masses binds it by roughly 0.052 eV. No positive state was found to be stable in the gap (though the crossing (+2/−2) lies only 0.04 eV inside the valence band).", "At a charge of −2, its 7 nearest As (at first 3.16 to 3.26 Å away) move about 0.1 Å outwards, its 2 nearest Ca (at first 3.51 to 3.77 Å away) move by 0.2 to 0.5 Å inwards, and its 2 nearest Sn (at first 3.64 Å away) move about 0.1 Å inwards.", "At a charge of +2 it or the atoms near it can rearrange, but the best such structure that was found misses being stable by 0.22 eV where it comes nearest: one As atom nearby moves 3.8 Å, into the empty site, and then has 3 As at 2.53 to 2.56 Å.", "With the Fermi level at the valence-band top, the formation energy is 2.03 eV at a charge of +1. By these runs that charge is never stable, and in a larger cell the defect may not keep it.", "The remaining notes are on the crystal's structure and ground state.", "At its size, the gap in r²SCAN+rVV10 is typically 20 to 40% too narrow, by our tests, and can be under half the real one."], "on_the_method": {"known_error": "This sort of defect wasn't checked systematically, but donors' levels deeper than 0.1 eV were 0.4 eV from measured ones on average, and anion vacancies' 0.6 eV; formation energies were 0.5 eV off for Schottky and Frenkel pairs, nearly all in halides, and a like calculation of neutral oxygen vacancies was 0.8 eV off."}}, "run_times": {"this_property": ["Our DFT code, r²SCAN single point (26 atoms, 20 k-points): 49 s on 4 vCPUs (AMD EPYC).", "Our DFT code, r²SCAN single point (26 atoms, 72 k-points): 22 s on 16 vCPUs (AMD EPYC).", "Our DFT code, r²SCAN single point with band energies, 2 runs (26 atoms, 40 k-points): 20 s (bands at 21 k-points) and 45 s (bands at 75 k-points) on 16 vCPUs (AMD EPYC).", "Our DFT code, HSE06 single point with band energies (26 atoms, 24 k-points, bands at 7 k-points): 7.2 min on 32 vCPUs (AMD EPYC).", "Our DFT code, r²SCAN single point with band energies (26 atoms, 32 k-points, bands at 4 k-points): 47 s on 4 vCPUs (AMD EPYC).", "Our DFT code, r²SCAN DFPT Γ-point phonons, permittivity and Born charges with their ground state (26 atoms, 72 k-points, further k-points of its own for the field's response): 9.7 min on 16 vCPUs (AMD EPYC).", "pydefect, finite-size charge corrections, 26 runs: 2 to 3 s each on 4 vCPUs (AMD EPYC), summing to 64 s.", "Its runs, timed or not, include those on the perfect crystal, and any on an element, but not those behind its hull of competing phases."]}}